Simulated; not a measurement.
{"material": "3 layers of WSe₂, stacked as AbA BcB CaC, in a vertical field", "series": ["3 layers of WSe₂, stacked as AbA BcB CaC: the vertical field changes"], "method": "Plane-wave PAW DFT in VASP, for free-standing layers, in r²SCAN+rVV10, rev-vdW-DF2 and LDA at 380 eV and 12×12 k-points. Each method's structures were relaxed with no field or carriers, and their atoms are held, so only the electrons respond. A uniform field is applied across the layers, with a dipole correction. The stated field is the one in the vacuum, which is D/ε₀, and is positive upward. HSE06 gives single points on the r²SCAN+rVV10 structures, at 350 eV and 9×9 k-points. Levels are generalised Kohn–Sham ones, on the mesh and the lines of symmetry, or for HSE06 on its mesh and at the main method's edges and valleys. There is no spin or spin–orbit coupling. Each layer's type of structure is assumed, and it may never have been made in that form. The FFT grids are set by hand, so that compared runs share them, and VASP warns wherever one is under its accurate size.", "definitions": "A stacking's letters are its planes' sites from the bottom, with capitals for the anions and a space between layers. The potential's step is the electrostatic potential in the vacuum above less that below, and so is positive where the dipole points up. Here the applied field's own drop is taken out, so the step has the layers' own dipole and the induced one. The screened thickness is the step's slope against the field, which for a uniform slab is its thickness times 1 − 1/ε. A gap is null where it wasn't calculated, or where the vacuum's own levels come near the conduction edge. Each list runs over the stated points.", "known_errors": ["The response to a field wasn't checked against measurements. With no field, r²SCAN+rVV10's steps are 10% off measured ones in bilayers and 20% in thicker stacks, for BN and dichalcogenides. It puts MoS₂'s above those of WS₂, MoSe₂ and WSe₂, where the one study of all four puts it lowest.", "With the atoms held, the lattice's own response is missing.", "Band edges and gaps weren't checked against measurements. These methods' gaps, HSE06's included, are usually under a free layer's quasiparticle gap."], "fields_V_per_nm": [-2, -1, -0.4, 0, 0.4, 1, 2], "stack": {"potential's_step_mV": {"r²SCAN+rVV10": [-3422.6, -1758.6, -760.5, -95.1, 570.3, 1568.3, 3232.1], "rev-vdW-DF2": [-3509.4, -1807.5, -787.1, -106.7, 573.7, 1594.2, 3295.9], "LDA": [-3505.9, -1819.0, -807.1, -132.6, 542.0, 1553.8, 3240.3], "HSE06": [-3390.0, null, null, -88.9, null, null, 3211.9]}, "screened_thickness_A": {"r²SCAN+rVV10": 16.64, "rev-vdW-DF2": 17.01, "LDA": 16.87, "HSE06": 16.5}, "gap_eV": {"r²SCAN+rVV10": [1.272, 1.369, 1.378, 1.37, 1.351, 1.291, 1.137], "rev-vdW-DF2": [1.137, 1.176, 1.177, 1.168, 1.152, 1.115, 1.028], "LDA": [1.09, 1.109, 1.105, 1.095, 1.081, 1.05, 0.98], "HSE06": [1.626, null, null, 1.771, null, null, 1.49]}}, "r²SCAN+rVV10_structure_of_the_stack": {"cell_A": [[2.8606, -1.6516, 0.0], [2.8606, 1.6516, 0.0], [0.0, 0.0, 31.0]], "fractional_positions": {"Se": "0.0000 0.0000 0.2328; 0.0000 0.0000 0.3403; 0.3333 0.3333 0.4462; 0.3333 0.3333 0.5538; 0.6667 0.6667 0.6597; 0.6667 0.6667 0.7672", "W": "0.3333 0.3333 0.2865; 0.6667 0.6667 0.5000; 0.0000 0.0000 0.7135"}}, "run_times": ["r²SCAN+rVV10 relaxation in VASP, 2 runs (3 atoms): 64 to 112 s each on 8 vCPUs (AMD EPYC).", "r²SCAN+rVV10 relaxation in VASP (9 atoms): 371 s on 16 vCPUs (AMD EPYC).", "r²SCAN+rVV10 single point and bands in a field in VASP, 6 runs (9 atoms): 175 to 885 s each on 16 vCPUs (AMD EPYC, Intel Xeon).", "r²SCAN+rVV10 single point and bands in VASP (9 atoms): 1,160 s on 16 vCPUs (AMD EPYC).", "rev-vdW-DF2 relaxation in VASP, 2 runs (3 to 9 atoms): 74 to 252 s each on 8 vCPUs (AMD EPYC).", "rev-vdW-DF2 single point and bands in a field in VASP, 6 runs (9 atoms): 80 to 375 s each on 16 vCPUs (AMD EPYC).", "rev-vdW-DF2 single point and bands in VASP (9 atoms): 103 s on 16 vCPUs (Intel Xeon).", "LDA relaxation in VASP, 2 runs (3 to 9 atoms): 29 to 251 s each on 8 vCPUs (AMD EPYC).", "LDA single point and bands in a field in VASP, 6 runs (9 atoms): 65 to 370 s each on 16 vCPUs (AMD EPYC, Intel Xeon).", "LDA single point and bands in VASP (9 atoms): 93 s on 16 vCPUs (AMD EPYC).", "HSE06-D3(BJ) single point in VASP, 3 runs (9 atoms): 1,814 to 3,664 s each on 32 vCPUs (AMD EPYC)."]}